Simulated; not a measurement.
{"formula": "La3CoIn3Sn2", "space_group": "P-62m", "property": "electric field gradients and quadrupole couplings", "method": {"name": "r²SCAN", "program": "dft", "known_error": "In our tests on 74 crystals, none a known magnet or with a U, 83 quadrupole couplings lay typically 10% from the measured ones, but small ones can be far off, and in four salts with nearly degenerate d orbitals Fe's Mössbauer splittings were mostly 1.6 to 3 times too large."}, "notes": ["The gradients are for atoms at rest. Vzz is the tensor's principal value of largest size. A coupling is the size of eQVzz/h, for the isotope's tabulated quadrupole moment Q (Stone, IAEA, INDC(NDS)-0833, 2021).", "Spin–orbit coupling is left out, which can move the gradients at and beside In and Sn. In our tests it moved some heavy elements' by next to nothing, and Bi's in Bi₂Se₃ by over half.", "The gradients are those of the magnetic state, whose order, uneven filling of the orbitals or slight distortion can give a site a gradient or an asymmetry that the structure's symmetry forbids. Where it makes a site's atoms differ, the largest is given. An NQR line leaves out the hyperfine field of that order, which would split it.", "The remaining notes are on the crystal's structure and ground state.", "r²SCAN puts the magnetic metals Cr, Fe and Co too low in energy beside many of their compounds, so one that has been made can seem unstable, most of all where that element is among its competing phases.", "r²SCAN can give a metal moments that are too large, or that the real one lacks, and can choose the wrong order."], "caution": "Some of these results are doubtful; see the notes after them.", "values": {"sites": {"La": {"Vzz_1e21_V_per_m2": -3.83, "asymmetry": 0.48, "isotope": "139La", "quadrupole_coupling_size_MHz": 19.1, "highest_NQR_line_MHz": 4.0}, "Co": {"Vzz_1e21_V_per_m2": 7.07, "asymmetry": 0.0, "isotope": "59Co", "quadrupole_coupling_size_MHz": 71.8, "highest_NQR_line_MHz": 15.4}, "In": {"Vzz_1e21_V_per_m2": -11.4, "asymmetry": 0.27, "Vzz_axis": "along c", "isotope": "115In", "quadrupole_coupling_size_MHz": 213, "highest_NQR_line_MHz": 35.4}, "Sn": {"Vzz_1e21_V_per_m2": -18.0, "asymmetry": 0.0}}}, "structure": {"cell": {"a": 7.798, "c": 4.567}, "sites": [["La", "3f", 0.3851, 0, 0], ["Co", "1a", 0, 0, 0], ["In", "3g", 0.7711, 0, 0.5], ["Sn", "2d", "1/3", "2/3", 0.5]], "relaxed_in": "r²SCAN", "starting_structure": "a guess, made by putting other elements into a known structure and scaling its cell"}, "ground_state": {"method": "r²SCAN", "program": "dft", "energy_above_hull_meV_per_atom": 51, "magnetic_order": "antiferromagnetic"}, "notes_on_the_results": {"notes": ["By Löwdin's projections, In's p orbital along the axis of Vzz holds 0.88 electrons, and the two across it 0.65 each on average. These counts move charge from anions to cations, so they compare only between sites with like neighbours, and to about 0.03 electron. In our tests such counts followed large changes of a gradient, but not always those of about 10%.", "At La, Co and Sn, a coarser mesh of k-points may change the gradient by up to a quarter, or by 0.04 × 10²¹ V/m² where it is small."]}, "run_times": {"this_property": ["r²SCAN single point with electric field gradients, 2 runs (18 atoms, spin-polarised): 74 s (294 k-points) and 77 s (448 k-points) on 16 vCPUs (AMD EPYC).", "r²SCAN single point (18 atoms, 294 k-points, spin-polarised): 63 s on 16 vCPUs (AMD EPYC).", "Together these used 57 vCPU-minutes."]}}